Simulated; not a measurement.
{"formula": "BaNbRuAs2", "space_group": "I-4m2", "property": "Mössbauer parameters", "of": {"nucleus": "99Ru"}, "method": {"name": "r²SCAN", "program": "dft", "known_error": "In our tests its isomer shifts missed 11 measured ones by 0.06 mm/s on average, of a range of 1.9."}, "notes": ["The parameters are for atoms at rest. Velocities are for the γ ray of 89.4 keV. The coupling is eQVzz, for the excited level's tabulated quadrupole moment Q of +231 mb (Stone, IAEA, INDC(NDS)-0833, 2021).", "The isomer shift is against Ru metal, from the density at the nucleus by a straight line that is fitted to the measured shifts of 11 sites. Four of those are complex ions, which we calculated in salts of our own choice. We haven't compared this nucleus's calculated couplings with measured ones."], "values": {"sites": {"Ru": {"isomer_shift_mm_per_s": -0.5, "quadrupole_coupling_mm_per_s": 0.64, "Vzz_1e21_V_per_m2": 8.3, "asymmetry": 0, "Vzz_axis": "along c"}}}, "structure": {"cell": {"a": 4.007, "c": 14.042}, "sites": [["Ba", "2a", 0, 0, 0], ["Nb", "2c", 0, 0.5, 0.25], ["Ru", "2d", 0, 0.5, 0.75], ["As", "4e", 0, 0, 0.364]], "relaxed_in": "r²SCAN", "starting_structure": "a calculated one from the Alexandria database"}, "ground_state": {"method": "r²SCAN", "program": "dft", "energy_above_hull_meV_per_atom": 66, "magnetic_order": "none"}, "notes_on_the_results": {"notes": ["By Löwdin's projections, Ru's d orbitals hold 7.39 electrons, and dxy + dx²−y² − (dxz + dyz)/2 − dz² is +0.04, with z along the axis of Vzz. These counts move charge from anions to cations, so they compare only between sites with like neighbours, and to about 0.03 electron. A positive imbalance makes Vzz more positive, but uneven p orbitals, which aren't counted, often outweigh it."]}, "run_times": {"this_property": ["r²SCAN single point with electric field gradients (5 atoms, 3,888 k-points): 13 s on 16 vCPUs (Intel Xeon).", "r²SCAN single point with electric field gradients (5 atoms, 1,728 k-points): 38 s on 4 vCPUs (AMD EPYC).", "r²SCAN single point (5 atoms, 800 k-points): 19 s on 4 vCPUs (Intel Xeon).", "Together these used 7.3 vCPU-minutes."]}}